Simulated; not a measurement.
{"formula": "Ca4MgSi2N6", "space_group": "Fddd", "property": "point defect", "of": {"defect": "La on Ca's site", "site": ["Ca", "16g", 0.125, 0.125, 0.4729]}, "method": {"name": "DD-RSH-CAM supercell at one k-point, with the atoms held where r²SCAN left them after a search in PBEsol, and corrected for its size", "program": "VASP 6.6.1, with our DFT code for the band gap and the permittivities, and pydefect 0.10.1 for the correction", "known_error": "Seventeen donors' levels were 0.19 eV from measured ones on average, but the six deeper than 0.1 eV were 0.4 off and the worst 1.7."}, "notes": ["The remaining notes are on the crystal's structure and ground state.", "The gap in r²SCAN is typically 20 to 30% too narrow, by our tests."], "caution": "Some of these results are doubtful; see the notes after them.", "structure": {"origin_choice": 2, "cell": {"a": 7.559, "b": 9.624, "c": 19.273}, "sites": [["Ca", "16g", 0.125, 0.125, 0.2876], ["Ca", "16g", 0.125, 0.125, 0.4729], ["Mg", "8a", 0.125, 0.125, 0.125], ["Si", "16e", 0.4682, 0.125, 0.125], ["N", "16f", 0.125, 0.4852, 0.125], ["N", "32h", 0.0884, 0.371, 0.4481]], "relaxed_in": "r²SCAN", "starting_structure": "a guess, made by putting other elements into another crystal's structure, and relaxing or resizing it with learned potentials"}, "values": {"host_band_gap_eV": 4.24, "stable_charges": null, "transition_levels": [{"charges": "+1/0", "above_valence_band_eV": null, "below_conduction_band_eV": null}, {"charges": "0/-1", "above_valence_band_eV": null, "below_conduction_band_eV": null}, {"charges": "-1/-2", "above_valence_band_eV": null, "below_conduction_band_eV": null}]}, "ground_state": {"method": "r²SCAN", "program": "our DFT code", "energy_above_hull_meV_per_atom": 0, "magnetic_order": "none"}, "notes_on_the_results": {"notes": ["Charges from +1 to −3 were calculated, in a supercell of 78 atoms whose images lie 9.6 Å apart. There, at one mean-value k-point, away from Γ, VASP relaxed 22 defect structures with PBEsol, and then, with r²SCAN, the best at each charge that the defect held. A relaxation stops, often at its first step in the second functional, once it is predicted to gain under 4 meV more in the first or 8 meV in the second, and that gain is counted. One that runs out of steps may have up to 50 meV left. The size correction (after Kumagai and Oba) uses a static permittivity of 13 to 35 by axis. Of two sites it is on the one that is lowest at a charge of +1, by 0.02 eV in PBEsol. Its other charges were started only there, and on another site its levels may differ.", "VASP then ran DD-RSH-CAM on five of the defect's structures and on the perfect cell, with the atoms held. Those are the states that were stable in r²SCAN or might become so, with any other spin that lay lowest in PBEsol but that neither of the two could hold, and the hybrid hasn't tested any other charge. The valence-band top is the perfect cell's highest level, moved by r²SCAN's step from its k-point to the true top, and the gap of 4.2 eV is DD-RSH-CAM's by our DFT code. DD-RSH-CAM's share of exact exchange falls from 100% at short range to 21% at long range, which is the inverse of the crystal's electronic permittivity, and is half way between at 0.4 Å.", "The study in r²SCAN has these doubts. At a charge of 0 the electron settles on La, whose empty 4f levels r²SCAN puts too low, so that charge's energy and levels aren't settled. The hybrid ran only on its structures, so a level beside a charge of 0 isn't settled here either.", "As the Fermi level rises through the gap, the defect's charge seems to go from +1 to 0, then −1, then −2. (+1/0) isn't settled, and came out 3.85 eV above the valence-band top and 0.39 eV below the conduction-band bottom. (0/−1) isn't settled, and came out 4.08 eV above the valence-band top and 0.16 eV below the conduction-band bottom. (−1/−2) isn't settled, and came out 4.24 eV above the valence-band top and 0.00 eV below the conduction-band bottom.", "Counting from the valence-band top, the study from r²SCAN's energies, in HSE06's gap of 3.6 eV, has (+1/0) at 3.02 eV. That puts (+1/0) 0.62 eV below HSE06's conduction-band bottom. That study's energy at a charge of 0 isn't plain r²SCAN's, whose self-interaction tends to spread a carrier. The trapped electron's energy is taken from its orbital, as calculated in the same structure without that carrier. Not all of that study's levels are settled.", "At a charge of +1, it has 6 N at 2.47 to 2.86 Å, where Ca had 6 N at 2.43 to 2.87 Å. At a charge of 0, with one unpaired electron and 64% of the atoms' spin on one La, it has 6 N at 2.48 to 2.87 Å, where Ca had 6 N at 2.43 to 2.87 Å. At a charge of −1, with two unpaired electrons and 53% of the atoms' spin on one La, it has 6 N at 2.51 to 2.88 Å, where Ca had 6 N at 2.43 to 2.87 Å. At a charge of −2, with three unpaired electrons and 49% of the atoms' spin on one La, it has 6 N at 2.55 to 2.84 Å and 2 Si at 3.10 Å, where Ca had 6 N at 2.43 to 2.87 Å and 2 Si at 3.14 Å, and lies 0.3 Å off the site.", "With self-interaction taken out, the study in r²SCAN traps an electron 0.62 eV from the conduction-band bottom, at a charge of 0. Methods can differ by half an eV or more on such a carrier, even on one structure.", "Where La has a partly filled d or f shell, its levels are less sure, since its structures and spins come from semilocal functionals, and a hybrid too can misplace such a shell. That near the conduction-band bottom, and at so high a charge, (−1/−2) may not lie in the gap at all, given the error of the correction for the cell's size.", "Each charge's spin was chosen at a k-point that splits degenerate levels, and in PBEsol unless another came close there, so a higher one may be the true one. This La has its usual valence at a charge of +1, so at −2 the last electrons may be trapped on the host's atoms beside it. Only the nearest neighbours are listed, so longer bonds may be left out.", "No starting structure put a second electron into the first one's distortion, so a state with two may lie lower than any here, which would deepen its level or add one."]}, "run_times": {"this_property": ["Our DFT code, r²SCAN DFPT permittivity and Born charges with their ground state (26 atoms, 32 k-points, further k-points of its own for the field's response): 17 s on 16 vCPUs (AMD EPYC).", "Our DFT code, RPA@r²SCAN dielectric matrix at one q-point with its ground state (26 atoms, 2 k-points, 1,462 empty bands, 150 eV screening cutoff): 52 s on 16 vCPUs (Intel Xeon).", "Our DFT code, DD-RSH-CAM single point (26 atoms, 3×3×3 k-mesh): 61 s on 16 vCPUs (AMD EPYC).", "Our DFT code, DD-RSH-CAM's screened stand-in single point with band energies (26 atoms, 3×3×3 k-mesh, bands at 4 k-points): 2.2 min on 16 vCPUs (AMD EPYC).", "Our DFT code, r²SCAN single point (26 atoms, 32 k-points): 11 s on 4 vCPUs (AMD EPYC).", "Our DFT code, HSE06 single point with band energies (26 atoms, 3×3×3 k-mesh, bands at 4 k-points): 97 s on 16 vCPUs (AMD EPYC).", "Our DFT code, r²SCAN single point with band energies (26 atoms, 63 k-points, bands at 4 k-points): 18 s on 4 vCPUs (AMD EPYC).", "Our DFT code, r²SCAN DFPT Γ-point phonons, permittivity and Born charges with their ground state (26 atoms, 32 k-points, further k-points of its own for the field's response): 43 s on 16 vCPUs (AMD EPYC).", "pydefect, finite-size charge corrections, 34 runs: 2 to 6 s each on 4 vCPUs (AMD EPYC), summing to 1.8 min.", "Its runs, timed or not, include those on the perfect crystal, and the semilocal search for the defect's structures."]}}